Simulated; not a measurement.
{"formula": "Sc2RuZn", "space_group": "Fm-3m", "property": "Bader charges", "method": {"name": "r²SCAN, with Bader's analysis of the density", "program": "our DFT code", "known_error": "In our tests on over 100 crystals, our DFT code's and VASP's mean charges of an element differed by 0.01 e in the median, and by about 0.3 e at most, in perchlorates, where our DFT code's match a calculation with all the electrons."}, "notes": ["A Bader charge is not an oxidation state: in a salt it's usually smaller, and in an alloy it also counts how the atoms share the space.", "Our own script averages the atoms' charges, and gives any maximum of the density on a bond between two like atoms of a non-metal or metalloid to those atoms.", "Electrons between the atoms, as in an electride, count as an atom's unless the density has a maximum there."], "values": {"mean_charges_e": {"Sc": 1.48, "Ru": -2.03, "Zn": -0.94}, "mean_basin_volumes_Å3": {"Sc": 10.9, "Ru": 27.3, "Zn": 19.7}}, "structure": {"cell": {"a": 6.504}, "sites": [["Sc", "8c", 0.25, 0.25, 0.25], ["Ru", "4a", 0, 0, 0], ["Zn", "4b", 0.5, 0.5, 0.5]], "relaxed_in": "r²SCAN", "starting_structure": "a calculated one from the Open Quantum Materials Database"}, "ground_state": {"method": "r²SCAN", "program": "our DFT code", "energy_above_hull_meV_per_atom": 45, "magnetic_order": "none"}, "notes_on_the_results": {"notes": ["The remaining notes are on the crystal's structure and ground state.", "The crystal lies 45 meV per atom above another structure of this formula, one built by analogy with a form of Sc₂MgRu, in space group P4/mmm."]}, "run_times": {"this_property": ["Our DFT code, r²SCAN single point with Bader charges (4 atoms, 15×15×15 k-mesh): 16 s on 4 vCPUs (Intel Xeon)."]}}